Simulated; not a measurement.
{"formula": "Ac2NI2Cl", "space_group": "Ibam", "property": "phonon spectrum", "method": {"name": "harmonic phonons by finite displacements in r²SCAN+rVV10", "program": "The DFT code for the forces and phonopy 4.13 for the interpolation, with our own scripts for the force constants and sums", "known_error": "In our tests of r²SCAN on insulators without moments, the highest optical frequency at Γ, without any longitudinal shift, was typically 1.3% from the measured one (91 crystals) and the entropy at 298 K 1.2% (62), with nine in ten within about 6 and 4%, but one soft polar mode was 30% too low."}, "notes": ["The force constants are from frozen waves at 5 distinct wavevectors, on a superlattice that is at least 13 Å across.", "The LO–TO splitting is from Born charges and ε∞ found by perturbation theory with r²SCAN.", "The sums over the modes are given whether or not the crystal survives to each temperature, and leave out anharmonicity and thermal expansion.", "An instability between the calculated wavevectors could be missed, as could a weak one to a uniform strain.", "The Debye temperature is that of a Debye spectrum with the same mean frequency, and can lie far from the usual one, which rests on the sound waves.", "The dispersion's lines are in the reciprocal axes of the conventional cell, and run from Γ up to the wave that doubles the primitive cell. A point with * is interpolated, which is least sure for the lowest branches, and can make a real mode imaginary. At ζ = 0 the longitudinal modes have their shift for that direction.", "Wavevectors q are in the reciprocal axes of the conventional cell. After ≡ comes the shortest equivalent one.", "The vibrations are calculated without spin–orbit coupling, which can shift them with such heavy atoms.", "The remaining notes are on the crystal's structure and ground state.", "The gap of a halide in r²SCAN+rVV10 is typically 25 to 35% too narrow, by our tests.", "With spin–orbit coupling a gap in r²SCAN+rVV10 is usually too narrow, so it needn't be nearer the real one than the gap without."], "values": {"has_imaginary_modes": false, "highest_frequency_cm-1": 518, "optical_frequencies_at_gamma_cm-1": [52, 54, 57, 59, 64, 65, 72, 74, 79, 82, 84, 87, 89, 92, 92, 95, 96, 114, 120, 136, 145, 150, 155, 170, 190, 203, 250, 330, 348, 351, 431, 450, 514], "frequencies_at_zone_boundary_cm-1": {"q = (0, 0, 1) ≡ (0, 1, 0)": [27, 30, 35, 44, 50, 51, 55, 68, 69, 69, 79, 79, 82, 83, 84, 87, 92, 93, 95, 103, 113, 118, 135, 145, 152, 155, 172, 190, 203, 250, 330, 348, 351, 442, 507, 518], "q = (1/2, 1/2, 0)": [29, 35, 35, 46, 54, 57, 58, 59, 67, 68, 75, 78, 79, 87, 91, 91, 93, 95, 99, 99, 109, 124, 126, 146, 147, 155, 172, 197, 228, 250, 330, 348, 356, 452, 478, 516], "q = (0, 1/2, 1/2)": [42, 42, 49, 49, 54, 54, 59, 59, 69, 69, 77, 77, 80, 80, 88, 88, 96, 96, 101, 101, 104, 104, 139, 139, 164, 164, 196, 196, 212, 212, 362, 362, 432, 432, 475, 475], "q = (1/2, 0, 1/2)": [45, 45, 49, 49, 55, 55, 62, 62, 65, 65, 76, 76, 77, 77, 83, 83, 91, 91, 99, 99, 118, 118, 142, 142, 165, 165, 206, 206, 210, 210, 365, 365, 439, 439, 463, 463]}, "dispersion_cm-1": {"(ζ, 0, 0)": {"ζ = 0": [0, 0, 0, 54, 57, 59, 59, 64, 65, 72, 74, 79, 82, 87, 89, 91, 92, 92, 95, 96, 114, 120, 136, 145, 150, 155, 170, 190, 234, 250, 330, 348, 351, 450, 472, 514], "ζ = 1/2*": [29, 35, 37, 45, 55, 55, 56, 61, 67, 70, 74, 78, 78, 86, 91, 92, 94, 95, 98, 98, 110, 124, 126, 146, 147, 155, 172, 197, 228, 249, 330, 348, 356, 459, 471, 516], "ζ = 1": [27, 30, 35, 44, 50, 51, 55, 68, 69, 69, 79, 79, 82, 83, 84, 87, 92, 93, 95, 103, 113, 118, 135, 145, 152, 155, 172, 190, 203, 250, 330, 348, 351, 442, 507, 518]}, "(0, ζ, 0)": {"ζ = 0": [0, 0, 0, 52, 54, 57, 59, 65, 72, 74, 75, 79, 82, 83, 87, 89, 91, 92, 96, 108, 114, 120, 136, 145, 150, 155, 172, 190, 203, 250, 330, 348, 351, 431, 507, 514], "ζ = 1/2*": [17, 19, 24, 48, 50, 56, 58, 63, 71, 75, 77, 80, 83, 84, 85, 86, 92, 93, 96, 105, 116, 117, 135, 145, 151, 155, 172, 190, 203, 250, 330, 348, 351, 436, 507, 516], "ζ = 1": [27, 30, 35, 44, 50, 51, 55, 68, 69, 69, 79, 79, 82, 83, 84, 87, 92, 93, 95, 103, 113, 118, 135, 145, 152, 155, 172, 190, 203, 250, 330, 348, 351, 442, 507, 518]}, "(0, 0, ζ)": {"ζ = 0": [0, 0, 0, 52, 54, 57, 59, 64, 72, 74, 79, 79, 82, 83, 87, 89, 91, 92, 95, 96, 114, 120, 136, 150, 153, 155, 170, 190, 203, 250, 348, 351, 431, 444, 450, 514], "ζ = 1/2*": [37, 47, 48, 50, 52, 55, 58, 60, 68, 74, 75, 75, 80, 81, 88, 90, 93, 99, 101, 102, 104, 104, 137, 140, 164, 165, 196, 197, 211, 212, 361, 362, 431, 434, 467, 483], "ζ = 1": [27, 30, 35, 44, 50, 51, 55, 68, 69, 69, 79, 79, 82, 83, 84, 87, 92, 93, 95, 103, 113, 118, 135, 145, 152, 155, 172, 190, 203, 250, 330, 348, 351, 442, 507, 518]}}, "density_of_states": {"bin_width_cm-1": 40, "percent_of_modes": [5, 31, 25, 9, 8, 5, 1, 0, 5, 2, 3, 4, 3]}, "mean_frequency_cm-1": 155, "mean_frequency_by_element_cm-1": {"Ac": 92, "N": 411, "I": 74, "Cl": 185}, "debye_temperature_of_the_mean_frequency_K": 296, "widest_gap_cm-1": 80, "branch_groups": [{"branches": 30, "range_cm-1": [0, 250], "kinetic_energy_percent": {"I": 40, "Ac": 40, "Cl": 20}}, {"branches": 6, "range_cm-1": [330, 518], "kinetic_energy_percent": {"N": 98}}], "zero_point_energy_meV_per_atom": 28.7, "vibrational_free_energy_meV_per_atom": {"50 K": 27, "100 K": 21, "200 K": -6, "298 K": -42, "600 K": -198, "1000 K": -464}, "vibrational_entropy_J_per_K_mol_atoms": {"50 K": 7.7, "100 K": 17.8, "200 K": 31.6, "298 K": 40.6, "600 K": 57.3, "1000 K": 69.9}, "isochoric_heat_capacity_J_per_K_mol_atoms": {"50 K": 11.5, "100 K": 17.5, "200 K": 21.7, "298 K": 23.3, "600 K": 24.5, "1000 K": 24.8}, "isochoric_specific_heat_at_298_K_J_per_g_K": 0.184, "mean_on_site_force_constant_N_per_m": {"Ac": 143, "N": 144, "I": 45, "Cl": 76}, "rms_displacement_along_one_axis_at_298_K_Å": {"Ac": 0.095, "N": 0.096, "I": 0.125, "Cl": 0.11}, "rms_displacement_along_one_axis_at_0_K_Å": {"Ac": 0.032, "N": 0.058, "I": 0.045, "Cl": 0.054}, "rms_displacement_by_axis_at_298_K_Å": {"Ac": {"a": 0.098, "b": 0.101, "c": 0.084}, "N": {"a": 0.1, "b": 0.104, "c": 0.083}, "I": {"a": 0.14, "b": 0.116, "c": 0.118}, "Cl": {"a": 0.099, "b": 0.133, "c": 0.094}}}, "structure": {"cell": {"a": 6.93, "b": 16.162, "c": 6.505}, "sites": [["Ac", "8j", 0.183, 0.0842, 0], ["N", "4a", 0, 0, 0.25], ["I", "8j", 0.2549, 0.8163, 0], ["Cl", "4b", 0.5, 0, 0.25]], "relaxed_in": "r²SCAN+rVV10", "starting_structure": "a calculated one from the Alexandria database"}, "ground_state": {"method": "r²SCAN+rVV10", "program": "dft", "energy_above_hull_meV_per_atom": 0, "magnetic_order": "none"}, "notes_on_the_results": {"notes": ["The optical frequencies at Γ are without the shift of the longitudinal modes, which takes none above the highest.", "The zone's boundary is listed only where a wave doubles the cell. The softest mode there has 80% of its kinetic energy on Ac and 12% on I, and moves the atoms mostly along a."]}, "run_times": {"this_property": ["r²SCAN+rVV10 single point (12 atoms, 4×4×4 k-mesh): 3.8 min on 4 vCPUs (Intel Xeon).", "r²SCAN+rVV10 single point, 49 runs: from 1.7 min (12 atoms, 4×4×4 k-mesh) to 7.3 min (24 atoms, 32 k-points) on 16 vCPUs, summing to 3.6 h.", "r²SCAN DFPT permittivity and Born charges with their ground state (12 atoms, 32 k-points, 240-point k-mesh for the field's response in a reduced basis): 5.1 min on 16 vCPUs (AMD EPYC).", "phonopy, phonon spectrum and thermal properties from given force constants (12 atoms): 5 s on 4 vCPUs (AMD EPYC).", "phonopy, phonon density of states from given force constants (12 atoms): 3 s on 4 vCPUs (AMD EPYC).", "phonopy, phonon dispersion from given force constants (12 atoms): 1 s on 4 vCPUs (AMD EPYC).", "Together these used 60 vCPU-hours."]}}